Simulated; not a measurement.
{"formula": "YCo6Si6", "space_group": "P6/mmm", "property": "relaxed structure and formation energy", "method": {"name": "r²SCAN", "program": "dft", "known_error": "On alloys and other crystals with few anions or none in our tests, it missed measured formation enthalpies by 0.05 eV per atom and volumes by 1.5% on average. Its competing phases and elements may have used any of our builds. Put on one zero, their energies agreed within 0.13 meV per atom in nine of ten, but about one magnetic run in fifty ended in another state."}, "notes": ["A learned potential took the relaxation's first steps, and DFT finished it. No distortion of lower symmetry was looked for, except any that an order of spins or orbitals brings, so the crystal may be unstable against one.", "The hull is built from a list of measured and predicted phases of these elements, in the same method. Most of those were relaxed by a learned potential and then loosely by DFT, which in a few left the potential's cell as it was.", "In our tests the cohesive energies of 22 transition metals missed by 0.4 eV per atom on average, and a compound carries its elements' errors in proportion.", "The states at the Fermi level are averaged over about 0.1 eV.", "A label such as Si1 counts that element's sites, in the structure's order.", "The formation energy is relative to hcp Y (ferromagnetic in r²SCAN, unlike the real metal; the moments lower that metal by about 40 meV per Y atom), ferromagnetic fcc Co (lower in r²SCAN than its usual form) and diamond Si.", "Our list of phases has no other structure of this formula, so none was compared.", "r²SCAN puts the magnetic metals Cr, Fe and Co too low in energy beside many of their compounds, so one that has been made can seem unstable, most of all where that element is among its competing phases. In our tests, the formation energies of CoSb, Co₂P, Zr₂Co, HfCo₂, FeGe, FeSi and Cr₃Si lay about 0.1 to 0.2 eV per atom above measured ones, but those of Pt's alloys with Cr or Fe (CrPt₃, FePt, FePt₃ and Fe₃Pt) lay about as far below."], "values": {"formation_energy_eV_per_atom": -0.419, "energy_above_hull_meV_per_atom": 168, "cohesive_energy_eV_per_atom": 5.07, "band_gap_eV": 0.0, "states_at_fermi_level_per_eV_per_atom": 0.28, "unenhanced_sommerfeld_coefficient_mJ_per_K2_per_mol_of_atoms": 0.67, "density_g_per_cm3": 6.45, "volume_Å3_per_atom": 12.1, "magnetic_order": "none", "dimensions_of_bonding": 3, "is_polar": false, "nearest_neighbours_Å": {"Si–Si": 2.28, "Co–Si": 2.34, "Y–Si": 2.64}, "neighbours": {"Y": "8 Si (2 at 2.64 and 6 at 2.83 Å) and 12 Co at 3.11 Å", "Co": "6 Si (2 at 2.34, 2 at 2.38 and 2 at 2.56 Å), 4 Co at 2.45 Å and 2 Y at 3.11 Å", "Si1": "6 Co at 2.38 Å, 3 Y at 2.83 Å and 3 Si at 2.83 Å", "Si2": "6 Co at 2.34 Å", "Si3": "1 Si at 2.28 Å, 6 Co at 2.56 Å and 1 Y at 2.64 Å"}, "lowest_mixture_of_other_formulas": [{"formula": "CoSi", "space_group": "P2_13", "share_of_atoms": 0.615, "formation_energy_eV_per_atom": -0.479, "structure_is_from": "the Materials Project"}, {"formula": "YCo2Si2", "space_group": "I4/mmm", "share_of_atoms": 0.385, "formation_energy_eV_per_atom": -0.76, "structure_is_from": "the Materials Project"}], "energy_above_that_mixture_meV_per_atom": 168}, "structure": {"cell": {"a": 4.903, "c": 7.553}, "sites": [["Y", "1a", 0, 0, 0], ["Co", "6i", 0.5, 0, 0.2526], ["Si", "2c", "1/3", "2/3", 0], ["Si", "2d", "1/3", "2/3", 0.5], ["Si", "2e", 0, 0, 0.3491]], "relaxed_in": "r²SCAN", "before_relaxation": {"source": "a guess, made by putting other elements into a known structure and scaling its cell", "space_group": "P6/mmm", "cell": {"a": 4.861, "c": 7.509}, "sites": [["Y", "1a", 0, 0, 0], ["Co", "6i", 0.5, 0, 0.2496], ["Si", "2c", "1/3", "2/3", 0], ["Si", "2d", "1/3", "2/3", 0.5], ["Si", "2e", 0, 0, 0.3398]]}}, "notes_on_the_results": {"notes": ["No lower state came from starting with parallel or opposed spins."]}, "run_times": {"relaxation_and_ground_state": ["The learned potential PET-OMat, first guess at the structure, which DFT may not use (13 atoms): 8 s on 4 vCPUs (AMD EPYC).", "r²SCAN single point, 9 runs (13 atoms): from 7 s (245 k-points, light settings) to 31 s (245 k-points, spin-polarised, light settings) on 4 vCPUs (AMD EPYC), summing to 2.4 min.", "r²SCAN single point, 2 runs (26 atoms, 147 k-points, spin-polarised, light settings): 13 to 14 s each on 16 vCPUs (AMD EPYC).", "r²SCAN relaxation (13 atoms, 320 k-points, 5 steps): 8 s on 16 vCPUs (AMD EPYC).", "r²SCAN single point with band energies (13 atoms, 384 k-points, bands at 138 k-points): 7 s on 16 vCPUs (AMD EPYC).", "Together these used 21 vCPU-minutes."]}}